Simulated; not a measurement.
{"formula": "CaNiAl4", "space_group": "Pmma", "property": "plasma frequency and Fermi velocity", "method": {"name": "r²SCAN", "program": "The DFT code and BoltzTraP2 26.3.1", "known_error": "In our tests on 28 metals, its plasma frequencies missed the measured ones by 13% in the median and were mostly too high, most of all in the magnets Fe and FeSn, at 1.7 and 2.6 times the measured."}, "notes": ["BoltzTraP2 interpolated the bands from 180 irreducible k-points. The sums over the Fermi surface are at 300 K, without spin–orbit coupling. The plasma frequency is Drude's, unscreened. All electrons are taken to have one mean free path λ, which isn't calculated. Correlations that make electrons heavier are left out."], "structure": {"cell": {"a": 7.652, "b": 3.969, "c": 6.885}, "sites": [["Ca", "2e", 0.25, 0, 0.3924], ["Ni", "2e", 0.25, 0, 0.8162], ["Al", "2a", 0, 0, 0], ["Al", "2f", 0.25, 0.5, 0.0507], ["Al", "4j", 0.0679, 0.5, 0.7051]], "relaxed_in": "r²SCAN", "starting_structure": "a calculated one from the Alexandria database"}, "values": {"plasma_frequency_eV": 3.33, "rms_fermi_velocity_1e5_m_per_s": 5.85, "resistivity_times_mean_free_path_1e-16_ohm_m2": 29.2, "lowest_plasma_frequency_eV": 3.13, "highest_plasma_frequency_eV": 3.59, "resistivity_times_mean_free_path_along_best_axis_1e-16_ohm_m2": 27.8, "resistivity_times_mean_free_path_along_worst_axis_1e-16_ohm_m2": 30.6}, "ground_state": {"method": "r²SCAN", "program": "dft", "energy_above_hull_meV_per_atom": 4, "magnetic_order": "none"}, "notes_on_the_results": {"notes": ["The plasma frequency is 3.59 eV along b, 3.26 along a and 3.13 along c, with a root mean square of 3.33. On their own k-mesh, these sums have 0.22 states per eV and atom at the Fermi level.", "The resistivity times λ is 27.8 × 10⁻¹⁶ Ω m² along b, 29.4 along a and 30.6 along c, with a harmonic mean of 29.2."]}, "run_times": {"this_property": ["r²SCAN single point with band energies, 3 runs (12 atoms, 224 k-points): from 9 s (bands at 75 k-points) to 12 s (bands at 320 k-points) on 16 vCPUs (AMD EPYC), summing to 30 s.", "BoltzTraP2, band interpolation and Boltzmann transport, 2 runs (12 atoms, 7 bands): 6 s (75 irreducible k-points) and 7 s (180 irreducible k-points) on 4 vCPUs (Intel Xeon).", "Together these used 8.9 vCPU-minutes."]}}